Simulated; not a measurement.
{"formula": "Sr2Ir2O7", "space_group": "Fd-3m", "property": "orbital make-up of the electronic states", "method": {"name": "r²SCAN, with Löwdin's projections of the states", "program": "our DFT code", "known_error": "In our tests on 61 crystals, our DFT code and VASP agreed within 0.05 eV on a centre and 1 point on a share nine times in ten, but another choice of orbitals often changes a share by 10 to 60% of itself, and typically moves a centre by 0.1 eV, or by 0.3 for an early metal's d and 0.7 for a metal's p."}, "notes": ["Our DFT code projects the states on free atoms' orbitals, made orthogonal by Löwdin's method, and our own script averages over energy, so counts and shares are approximate.", "A shell's centre is the mean energy of the middle 80% of its filled states, over all its element's atoms, and its marks are the means around their 10% and 90% points. Its count includes its share of the bonds, so a formally empty shell has one too.", "What a shell has below the lowest energy that is counted, as in the 2s bands of N, O and F, is left out, so its count can be short.", "Energies are from the Fermi level, and states are counted down to −12 eV. A shell may have gaps between its marks, so its centre is a mean and needn't be a level. Weight in a distant band can pull a mark far out, and the centre too.", "Densities of states are of both spins, and are converged to about 5%, except beside narrow peaks and in dips. Those at the Fermi level are averaged over about 0.1 eV, so beside a steep edge they take in its tail.", "The rest of the states lies in shells that aren't named, such as most elements' outer s, or in no orbital, as between the atoms. Most metals' empty p shells aren't projected on, so their neighbours' counts and shares take in part of that weight.", "The empty d shell of Sr is projected on for the shares, and not for the counts.", "The d shell of Sr is wide enough to take in part of the neighbours' states, so its weight at the Fermi level can be too high.", "These states are calculated without spin–orbit coupling, which would split Ir 5d.", "The remaining notes are on the crystal's structure and ground state.", "Without a U, r²SCAN can turn an insulating oxide or halide with moments into a metal.", "r²SCAN can give a metal moments that are too large, or that the real one lacks, and can choose the wrong order."], "caution": "The crystal's structure or ground state is in some doubt; see the notes after the results.", "structure": {"origin_choice": 2, "cell": {"a": 10.43}, "sites": [["Sr", "16c", 0, 0, 0], ["Ir", "16d", 0.5, 0.5, 0.5], ["O", "8a", 0.125, 0.125, 0.125], ["O", "48f", 0.433, 0.125, 0.125]], "relaxed_in": "r²SCAN", "starting_structure": "a calculated one from the Alexandria database"}, "values": {"filled_shells": {"Ir 5d": {"electrons_per_atom": 6.4, "centre_eV": -4.09, "lower_mark_eV": -7.5, "upper_mark_eV": -0.4}, "O 2p": {"electrons_per_atom": 4.9, "centre_eV": -3.43, "lower_mark_eV": -6.9, "upper_mark_eV": -0.6}}, "states_at_the_fermi_level_per_eV_per_atom": 0.55, "mean_states_per_eV_per_atom_in_ranges_from_the_fermi_level": {"−1.5 to 0 eV": 0.72, "−0.3 to 0 eV": 0.87, "0 to 0.3 eV": 0.49, "0 to 1.5 eV": 0.24}, "shares_at_the_fermi_level_percent": {"O 2p": 59, "Ir 5d": 35, "Sr 4d": 2, "the rest": 4}, "states_at_the_fermi_level_per_eV_per_atom_of_its_element": {"Sr 4d": 0.067, "Ir 5d": 1.04, "O 2p": 0.5}}, "ground_state": {"method": "r²SCAN", "program": "our DFT code", "energy_above_hull_meV_per_atom": 70, "magnetic_order": "ferromagnetic"}, "notes_on_the_results": {"notes": ["Within 1.5 eV of the Fermi level the density of states, per eV and atom and averaged over about 0.1 eV, is highest (1.05) at −0.25 eV. It stays above half of that from −1.08 to +0.08 eV. Within 1.5 eV of the Fermi level it is lowest (0.000) at the upper end of that range.", "The remaining notes are on the crystal's structure and ground state.", "The crystal lies 70 meV per atom above another structure of this formula, one built by analogy with a form of Sr₂Sb₂O₇, in space group Imma.", "Spin–orbit coupling takes the ground state's density of states at the Fermi level from 0.55 to 0.39 per eV per atom. So large a change may come from a sharp peak, and is then unreliable."]}, "run_times": {"this_property": ["Our DFT code, r²SCAN single point with density of states, 4 runs (22 atoms, 11×11×11 k-mesh for the density of states, spin-polarised): from 35 s (6×6×6 k-mesh) to 65 s (9×9×9 k-mesh) on 16 vCPUs (AMD EPYC), summing to 3.4 min.", "Of these, the runs added for the analysis of the shells (methods run: r²SCAN) used 27 vCPU-minutes.", "Of these, the runs added for the analysis of the Fermi level (methods run: r²SCAN) used 27 vCPU-minutes.", "A calculation may also rest on runs that weren't added for it."]}}